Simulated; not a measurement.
{"material": "NbGa₃ on AlGaN₂(000-1)", "family": "contacts to nitride semiconductors", "design": {"semiconductor": "AlGaN2", "face": "(000-1)", "contact": "NbGa3"}, "name": "NbGa₃ on AlGaN₂(000-1)", "semiconductor": "AlGaN2", "semiconductor_face": "(000-1)", "contact": "NbGa3", "contact_structure": "relaxed from COD 8107412", "contact_space_group": "I4/mmm", "spin": "none, so any magnetic order is left out", "terminating_element": null, "segregated_element": null, "method": "Periodic cells of alternating semiconductor and contact, each with two interfaces and its own orientation of the contact, which takes the strain. The learned potential PET-MAD chose each cell's endings and arrangement. Our DFT code then relaxed all but the semiconductor's middle in r²SCAN (PAW, 480 eV). A barrier joins r²SCAN's Fermi level to the bulk's HSE06 band edges through the electrostatic potential in that middle, with spin–orbit coupling in the valence edge. It is the named face's, and the interface energy is the mean of that face's and the opposite one's. The interface energy is against the bulk semiconductor and the strained contact, whose strain energy is the learned potential's, at the chemical potentials given, which are in the middle of any range that is left free, and against the pure element for any added atoms. That with no reservoir has each cell at the potentials that favour it least, of those that the two crystals allow with the difference between the two mixed elements held as given. A relaxation has settled once its forces are under 0.12 eV/Å and the next step promises under 0.03 eV, or once they are under 0.35 eV/Å and two steps have gained under 0.03 eV.", "check_against_measurements": {"summary": "This method failed its comparison with measurements on such contacts. Against published electron barriers of 13 contacts on GaN and AlN, it was 1.16 eV off (root mean square), though studies of n-type and p-type layers differ by more than that among themselves. Within one study, the difference between two contacts was 1.00 eV off, which is worse than the 0.42 eV of predicting none. AlGaN₂, BN, most compounds and interface energies are unchecked. That comparison came before the search was made to favour stoichiometric faces, and a rerun of most of its cases was still worse than predicting none. The calculated gaps of GaN and AlN are 3.15 and 5.61 eV, against a measured 3.43 (Liu et al., MRS Proceedings) and 6.02 (Physical Review B 82, 075208, 2010). So these values are this method's, and aren't known to be a real contact's.", "properties": {}}, "notes": ["with one cell, the barrier is that of the arrangement found, and another search could give a different one", "across this face the ordered alloy is a stack of pure planes, and each face is tried with only three of its four endings, so which parent compound's layer the contact meets, and a surplus of up to a plane, needn't be a preference", "on this polar face the barrier is rough, as the potential's slope in the semiconductor's middle is followed in a straight line to the face", "every interface is clean and at 0 K; the search lets the outer 3 to 4 Å of each crystal mix, which for a reactive metal can take up most or all of the contact, as that may be only 11 Å thick", "the search is short and can miss the lowest arrangement, and the barriers have no image lowering or band bending", "the k-mesh is shifted to leave out the zone's centre, so states at a band's very edge aren't sampled; a negative barrier means that the Fermi level lies in the band, and its size is rough", "VASP supplied the band edges' small steps from the k-mesh to the true extrema, and the spin–orbit shift", "the two mixed elements' chemical potentials differ as the energies of formation of AlN and GaN do, or as nearly as the contact allows", "in choosing the cells, any more or less N than a stoichiometric face has was priced at whichever end of the semiconductor's range of chemical potentials favours it least", "AlGaN₂ is an ordered crystal, which stands for the alloy with equal parts", "the search could add or remove outer atoms, so the element that meets the contact needn't be the one that usually ends this face"], "electron_barrier_eV": 1.12, "hole_barrier_eV": 3.06, "hse06_band_gap_eV": 4.18, "interface_energy_J_per_m2": 1.27, "interface_energy_with_no_reservoir_J_per_m2": 1.53, "values_are": "means over the cells", "cells_without_a_result": 0, "barrier_standard_error_eV": 0.27, "barrier_standard_error_is": "from the 0.27 eV by which such a contact's cells usually scatter", "chemical_potentials_against_the_elements_eV": {"Al": -2.19, "Ga": -0.23, "N": -1.06, "Nb": -0.69}, "cells": [{"contact_face": "(001)", "contact_strains_percent": [1.6, -2.2], "area_angstrom2": 42.8, "formula": "Al20Ga54N44Nb12", "electron_barrier_eV": 1.12, "hole_barrier_eV": 3.06, "interface_energy_J_per_m2": 1.27, "rough_electron_barrier_at_the_opposite_face_eV": 1.99, "k_mesh": [6, 4, 1], "largest_force_eV_per_angstrom": 0.028, "relaxation_settled": true, "thickest_mixed_layer_angstrom": 0.0, "contact_atoms": 46, "contact_atoms_over_3.6_angstrom_from_the_semiconductors": 32, "structure_from_the_learned_potential": {"lattice_angstrom": [[4.718, 2.724, 0.0], [-6.291, 5.448, 0.0], [-1.943, 1.917, 38.489]], "species": ["Ga", "Ga", "Ga", "Ga", "Ga", "Ga", "Nb", "Nb", "Nb", "Ga", "Ga", "N", "N", "N", "N", "Ga", "Ga", "Ga", "Ga", "Ga", "N", "N", "N", "N", "N", "Al", "Al", "Al", "Al", "Al", "N", "N", "N", "N", "N", "Ga", "Ga", "Ga", "Ga", "Ga", "N", "N", "N", "N", "N", "Al", "Al", "Al", "Al", "Al", "N", "N", "N", "N", "N", "Ga", "Ga", "Ga", "Ga", "Ga", "N", "N", "N", "N", "N", "Al", "Al", "Al", "Al", "Al", "N", "N", "N", "N", "N", "Ga", "Ga", "Ga", "Ga", "Ga", "N", "N", "N", "N", "N", "Al", "Al", "Al", "Al", "Al", "N", "N", "N", "N", "N", "Ga", "Ga", "Ga", "Ga", "Ga", "Nb", "Nb", "Nb", "Ga", "Ga", "Ga", "Ga", "Ga", "Ga", "Ga", "Ga", "Ga", "Nb", "Nb", "Nb", "Ga", "Ga", "Ga", "Ga", "Ga", "Ga", "Ga", "Ga", "Ga", "Nb", "Nb", "Nb", "Ga", "Ga", "Ga"], "cartesian_positions_angstrom": [[-3.568, 5.82, -13.151], [-1.001, 1.233, -13.11], [-1.194, 7.206, -13.122], [1.368, 2.599, -13.046], [-2.201, 3.608, -12.992], [0.172, 4.987, -13.005], [-4.273, 4.294, -10.911], [-2.87, 7.226, -10.873], [0.122, 1.735, -10.672], [-1.689, 4.48, -10.431], [1.435, 4.587, -10.46], [-4.574, 6.323, -9.912], [3.081, 3.633, -9.916], [-1.364, 6.41, -9.872], [-0.116, 3.479, -9.785], [-4.681, 6.346, -7.926], [-1.538, 6.371, -7.904], [3.131, 3.63, -7.915], [-0.027, 3.608, -7.827], [-3.169, 3.646, -8.046], [-3.119, 5.447, -7.291], [0.013, 0.02, -7.297], [1.576, 2.708, -7.272], [0.014, 5.447, -7.273], [-1.63, 2.72, -7.279], [-3.136, 5.443, -5.38], [-1.593, 2.723, -5.373], [0.008, 5.452, -5.369], [0.006, 0.004, -5.379], [1.578, 2.717, -5.366], [-4.712, 6.35, -4.818], [-3.149, 3.636, -4.804], [-1.57, 6.358, -4.822], [3.148, 3.63, -4.818], [-0.005, 3.626, -4.826], [-4.718, 6.356, -2.846], [-3.145, 3.632, -2.846], [-1.573, 6.356, -2.846], [3.145, 3.632, -2.846], [0.0, 3.632, -2.846], [-3.145, 5.448, -2.178], [-1.573, 2.724, -2.178], [0.0, 5.448, -2.178], [0.0, 0.0, -2.178], [1.573, 2.724, -2.178], [-3.145, 5.448, -0.286], [-1.573, 2.724, -0.286], [0.0, 5.448, -0.286], [0.0, 0.0, -0.286], [1.573, 2.724, -0.286], [-4.718, 6.356, 0.286], [-3.145, 3.632, 0.286], [-1.573, 6.356, 0.286], [3.145, 3.632, 0.286], [0.0, 3.632, 0.286], [-4.718, 6.356, 2.252], [-3.145, 3.632, 2.252], [-1.573, 6.356, 2.252], [3.145, 3.632, 2.252], [0.0, 3.632, 2.252], [-3.145, 5.448, 2.919], [-1.573, 2.724, 2.919], [0.0, 5.448, 2.919], [0.0, 0.0, 2.919], [1.573, 2.724, 2.919], [-3.145, 5.449, 4.803], [-1.57, 2.724, 4.804], [0.001, 5.448, 4.802], [0.001, 0.002, 4.804], [1.573, 2.724, 4.801], [-4.718, 6.358, 5.398], [-3.144, 3.631, 5.389], [-1.573, 6.357, 5.389], [3.142, 3.63, 5.396], [0.003, 3.631, 5.399], [-1.574, 6.361, 7.332], [-3.142, 3.631, 7.331], [1.57, 0.914, 7.345], [3.137, 3.628, 7.342], [0.005, 3.632, 7.347], [-3.144, 5.446, 8.017], [-0.005, 0.005, 8.025], [-0.002, 5.457, 8.022], [-1.569, 2.72, 8.023], [1.57, 2.723, 8.067], [-3.13, 5.431, 9.88], [4.711, 2.731, 9.89], [-0.003, 5.477, 9.886], [-1.565, 2.718, 9.885], [1.571, 2.723, 9.95], [-1.595, 6.376, 10.487], [-3.124, 3.614, 10.486], [-4.711, 6.317, 10.506], [3.149, 3.637, 10.529], [-0.013, 3.672, 10.504], [-1.712, 6.57, 12.448], [-3.04, 3.422, 12.445], [-4.492, 6.051, 12.423], [-0.281, 3.926, 12.408], [3.157, 3.646, 12.489], [-0.003, 6.369, 14.491], [2.739, 1.862, 14.523], [-1.175, 2.701, 14.528], [1.23, 4.003, 14.459], [0.334, 0.557, 14.504], [-2.361, 5.005, 14.588], [0.781, 2.288, 16.681], [-1.815, 6.846, 16.707], [-2.921, 3.169, 16.706], [3.136, 3.646, 16.71], [-4.188, 5.469, 16.69], [-0.543, 4.544, 16.687], [-2.367, 5.008, 18.872], [1.286, 4.094, 18.867], [0.273, 0.474, 18.866], [-1.064, 2.729, 18.893], [2.625, 1.838, 18.894], [-0.006, 6.369, 18.914], [-0.54, 4.551, 21.064], [3.139, 3.646, 21.056], [-4.196, 5.467, 21.067], [-2.897, 3.19, 21.066], [0.782, 2.284, 21.059], [-1.841, 6.824, 21.063], [2.639, 1.819, 23.203], [-0.013, 6.366, 23.271], [-1.07, 2.732, 23.179], [-2.359, 5.0, 23.329], [1.298, 4.085, 23.319], [0.272, 0.472, 23.312]]}, "structure_relaxed_in_r2scan": {"lattice_angstrom": [[4.718, 2.724, 0.0], [-6.291, 5.448, 0.0], [-1.898, 1.838, 38.562]], "species": ["Ga", "Ga", "Ga", "Ga", "Ga", "Ga", "Nb", "Nb", "Nb", "Ga", "Ga", "N", "N", "N", "N", "Ga", "Ga", "Ga", "Ga", "Ga", "N", "N", "N", "N", "N", "Al", "Al", "Al", "Al", "Al", "N", "N", "N", "N", "N", "Ga", "Ga", "Ga", "Ga", "Ga", "N", "N", "N", "N", "N", "Al", "Al", "Al", "Al", "Al", "N", "N", "N", "N", "N", "Ga", "Ga", "Ga", "Ga", "Ga", "N", "N", "N", "N", "N", "Al", "Al", "Al", "Al", "Al", "N", "N", "N", "N", "N", "Ga", "Ga", "Ga", "Ga", "Ga", "N", "N", "N", "N", "N", "Al", "Al", "Al", "Al", "Al", "N", "N", "N", "N", "N", "Ga", "Ga", "Ga", "Ga", "Ga", "Nb", "Nb", "Nb", "Ga", "Ga", "Ga", "Ga", "Ga", "Ga", "Ga", "Ga", "Ga", "Nb", "Nb", "Nb", "Ga", "Ga", "Ga", "Ga", "Ga", "Ga", "Ga", "Ga", "Ga", "Nb", "Nb", "Nb", "Ga", "Ga", "Ga"], "cartesian_positions_angstrom": [[-3.598, 5.882, -13.142], [-1.026, 1.327, -13.157], [-1.242, 7.302, -13.122], [1.338, 2.705, -13.028], [-2.293, 3.651, -13.024], [0.068, 5.043, -13.012], [-4.273, 4.289, -10.967], [-2.799, 7.269, -10.898], [0.173, 1.645, -10.732], [-1.706, 4.435, -10.379], [1.421, 4.532, -10.502], [-4.541, 6.325, -9.906], [3.103, 3.65, -9.896], [-1.375, 6.369, -9.867], [-0.111, 3.441, -9.806], [-4.686, 6.351, -7.941], [-1.546, 6.36, -7.917], [3.13, 3.637, -7.933], [-0.023, 3.604, -7.864], [-3.171, 3.655, -8.08], [-3.128, 5.449, -7.274], [0.008, 0.014, -7.289], [1.575, 2.711, -7.263], [0.02, 5.444, -7.273], [-1.622, 2.724, -7.268], [-3.14, 5.442, -5.386], [-1.592, 2.726, -5.384], [0.01, 5.453, -5.384], [0.002, 0.005, -5.388], [1.575, 2.717, -5.375], [-4.714, 6.351, -4.802], [-3.148, 3.635, -4.792], [-1.569, 6.359, -4.808], [3.145, 3.632, -4.803], [-0.003, 3.63, -4.809], [-4.718, 6.356, -2.846], [-3.145, 3.632, -2.846], [-1.573, 6.356, -2.846], [3.145, 3.632, -2.846], [0.0, 3.632, -2.846], [-3.145, 5.448, -2.178], [-1.573, 2.724, -2.178], [0.0, 5.448, -2.178], [0.0, 0.0, -2.178], [1.573, 2.724, -2.178], [-3.145, 5.448, -0.286], [-1.573, 2.724, -0.286], [0.0, 5.448, -0.286], [0.0, 0.0, -0.286], [1.573, 2.724, -0.286], [-4.718, 6.356, 0.286], [-3.145, 3.632, 0.286], [-1.573, 6.356, 0.286], [3.145, 3.632, 0.286], [0.0, 3.632, 0.286], [-4.718, 6.356, 2.252], [-3.145, 3.632, 2.252], [-1.573, 6.356, 2.252], [3.145, 3.632, 2.252], [0.0, 3.632, 2.252], [-3.145, 5.448, 2.919], [-1.573, 2.724, 2.919], [0.0, 5.448, 2.919], [0.0, 0.0, 2.919], [1.573, 2.724, 2.919], [-3.146, 5.45, 4.81], [-1.571, 2.722, 4.81], [0.002, 5.446, 4.81], [-0.0, 0.002, 4.81], [1.573, 2.724, 4.806], [-4.72, 6.361, 5.393], [-3.142, 3.631, 5.383], [-1.571, 6.359, 5.382], [3.141, 3.63, 5.394], [0.004, 3.628, 5.392], [-1.573, 6.364, 7.338], [-3.138, 3.627, 7.338], [1.57, 0.919, 7.353], [3.136, 3.625, 7.354], [0.009, 3.625, 7.351], [-3.145, 5.445, 7.988], [-0.002, 0.011, 8.009], [-0.002, 5.449, 7.989], [-1.562, 2.717, 8.009], [1.571, 2.724, 8.073], [-3.129, 5.429, 9.867], [4.719, 2.732, 9.899], [-0.002, 5.467, 9.872], [-1.562, 2.712, 9.896], [1.565, 2.72, 9.99], [-1.584, 6.384, 10.416], [-3.131, 3.595, 10.414], [-4.704, 6.313, 10.499], [3.155, 3.634, 10.527], [-0.02, 3.674, 10.508], [-1.727, 6.403, 12.403], [-3.045, 3.602, 12.4], [-4.319, 5.988, 12.409], [-0.45, 4.009, 12.409], [3.172, 3.642, 12.492], [-0.017, 6.343, 14.449], [2.7, 1.85, 14.547], [-1.158, 2.689, 14.544], [1.239, 4.014, 14.297], [0.316, 0.516, 14.327], [-2.378, 4.991, 14.718], [0.774, 2.268, 16.666], [-1.834, 6.839, 16.716], [-2.915, 3.139, 16.714], [3.126, 3.628, 16.693], [-4.233, 5.453, 16.716], [-0.513, 4.525, 16.713], [-2.373, 4.989, 18.883], [1.293, 4.089, 18.885], [0.253, 0.445, 18.876], [-1.059, 2.717, 18.895], [2.604, 1.816, 18.892], [-0.014, 6.352, 18.925], [-0.547, 4.537, 21.087], [3.139, 3.627, 21.075], [-4.203, 5.448, 21.084], [-2.897, 3.176, 21.092], [0.775, 2.265, 21.078], [-1.856, 6.801, 21.082], [2.608, 1.796, 23.216], [-0.024, 6.344, 23.304], [-1.059, 2.726, 23.224], [-2.374, 4.995, 23.419], [1.299, 4.073, 23.363], [0.248, 0.441, 23.352]]}}], "notes_on_the_results": {"notes": ["the search could add or remove atoms at the chemical potentials given, as if from a reservoir, and the interface energy includes what that gained; had the two crystals been their only source, with pure elements left over or the alloy's proportions shifted, the same cells would give 1.53 J/m², or less if those elements reacted in turn"]}, "run_times": ["structure search with the learned potential PET-MAD (130 atoms): 396 s on 16 vCPUs (Intel Xeon).", "r²SCAN relaxation in our DFT code (130 atoms): 373 s on 16 vCPUs (AMD EPYC).", "r²SCAN single point in our DFT code (130 atoms): 400 s on 16 vCPUs (AMD EPYC)."]}